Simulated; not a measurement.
{"material": "P4₂/mnm TaO₂(100) on P6₃/mmc Co(0001)", "family": "joints between two conductors", "design": {"substrate": "Co", "film": "TaO2", "fit": 1}, "method": "One abrupt interface between two stoichiometric slabs in vacuum, at 0 K, with the film strained to the substrate. Indices are on the axes of each space group's standard setting. Each crystal was relaxed beforehand in r²SCAN+rVV10 in VASP. The learned potential PET-MAD ranked its faces and endings, and with D3 chose the arrangement, and but for magnetic metals and some other magnets set the film's thinning and inner displacements and each slab's far face, which DFT holds as they are. r²SCAN+rVV10 in our DFT code (PAW, 480 eV, dipole correction) relaxed up to 6 Å on each side of the interface, and the same atoms of each slab alone, for up to three pairs of endings. The values are those of the pair with the highest work of separation less the cost of its two cuts, which is the potential's less what the bare slabs gain in DFT.", "check_against_measurements": {"summary": "The works were compared with published values for 30 pairs. The 6 pairs of solid elements, whose values rest on estimated surface energies, were 0.27 J/m² off (root mean square), but the 24 of a metal on a carbide, nitride or boride, mostly measured as liquid drops and then raised by 28% (the median by which the solid metals' calculated surface energies exceed their liquids' measured surface tensions), were 1.3 J/m² too high on average, and their differences hardly beat predicting none (1.15 against 1.26 J/m²). The work functions of 41 faces, nearly all of elements, were 0.31 eV off, and 0.11 eV too low on average. Works between other compounds, and the distance, are unchecked. About a fifth of the library was added after this comparison: most of its magnets, ordered alloys and semimetals, every crystal of over 24 atoms, and those with Pr, Nd or a noble gas.", "properties": {"work of separation": {"bar": "missed, with an error in a change of 1.18 J/m², against a bar of 0.45 and 1.44 for predicting no change", "least_change_taken_as_resolved": "1.45 J/m²"}, "contact potential": {"bar": "missed, with an error in a change of 0.41 eV, against a bar of 0.30 and 0.82 for predicting no change", "least_change_taken_as_resolved": "0.45 eV"}}}, "warnings": ["Nothing tests how far the two crystals would react in time, or whether this interface could be grown. Other faces, endings or oxygen contents can give very different values."], "substrate": {"formula": "Co", "space_group": "P6_3/mmc", "lattice_lengths_A": [2.466, 2.466, 4.003], "face": "(0001)", "cells_in_the_ending": 1, "outer_planes_before_relaxing": "Co, Co at 2.0 Å", "bare_work_function_eV": 5.06}, "film": {"formula": "TaO2", "space_group": "P4_2/mnm", "lattice_lengths_A": [4.948, 4.948, 2.853], "face": "(100)", "cells_in_the_ending": 1, "outer_planes_before_relaxing": "O, Ta at 1.1 Å, O at 2.1 Å, O at 2.5 Å", "on_the_relaxed_bare_face": "each element's outermost atom lies at a depth of 0.0 Å for O and 1.4 Å for Ta", "note": "The lattice lengths are the unstrained crystal's, and the bare levels the strained film's.", "bare_work_function_eV": 4.58}, "fit": "3 cells of TaO₂(100) on 8 of Co(0001), with [010] along [11-20], in 42.1 Å² and 93 atoms; the film is strained by −0.2% and −0.3% in the plane and +0.4% along its normal", "values": {"work_of_separation_J_per_m2": 1.95, "shortest_distance_across_A": 2.0, "contact_potential_eV": -0.48}, "standard_errors": {}, "definitions": {"work_of_separation_J_per_m2": "The energy to part the interface into two relaxed slabs, with the film still strained.", "shortest_distance_across_A": "The shortest distance between an atom of the substrate and one of the film.", "contact_potential_eV": "The film's work function less the substrate's, on the bare faces that join."}, "search": ["the learned potential PET-MAD, with D3's dispersion, relaxed 32 placings, and has a work of separation of 2.13 J/m² for this one", "Co ends, before relaxing and in one cell of its face, in Co, Co at 2.0 Å", "TaO₂ ends, before relaxing and in one cell of its face, in O, Ta at 1.1 Å, O at 2.1 Å, O at 2.5 Å", "the potential has no spin, and was given Ni in place of Co", "in the search, ferromagnetic Co kept its bulk's structure throughout"], "other_endings": [], "bonding": "shortest distance across 2.00 Å (O–Co, the film's atom first); contacts within 1.17 times their covalent radii and 0.7 Å of both atoms' shortest: O–Co 9.5 per nm² at 2.00–2.08 Å, Ta–Co 14.2 per nm² at 2.44–3.12 Å", "structure": {"cell_A": [[4.933, 0.0, 0.0], [0.0, 8.543, 0.0], [0.0, 0.0, 38.4]], "symbols": "Co Co Co Co Co Co Co Co Co Co Co Co Co Co Co Co Co Co Co Co Co Co Co Co Co Co Co Co Co Co Co Co Co Co Co Co Co Co Co Co Co Co Co Co Co Co Co Co O Ta O O Ta O O Ta O O Ta O O Ta O O Ta O O Ta O O Ta O O Ta O O Ta O O Ta O O Ta O O Ta O O Ta O O Ta O", "substrate_atoms": 48, "positions_from_the_learned_potential_A": [[-0.0, 1.42, 7.51], [1.23, 0.71, 9.51], [-0.0, 1.42, 11.51], [1.23, 0.71, 13.52], [-0.0, 1.42, 15.52], [1.23, 0.71, 17.52], [2.47, 1.42, 7.51], [3.7, 0.71, 9.51], [2.47, 1.42, 11.51], [3.7, 0.71, 13.52], [2.47, 1.42, 15.52], [3.7, 0.71, 17.52], [1.23, 3.56, 7.51], [2.47, 2.85, 9.51], [1.23, 3.56, 11.51], [2.47, 2.85, 13.52], [1.23, 3.56, 15.52], [2.47, 2.85, 17.52], [-0.0, 5.7, 7.51], [1.23, 4.98, 9.51], [-0.0, 5.7, 11.51], [1.23, 4.98, 13.52], [-0.0, 5.7, 15.52], [1.23, 4.98, 17.52], [3.7, 3.56, 7.51], [-0.0, 2.85, 9.51], [3.7, 3.56, 11.51], [-0.0, 2.85, 13.52], [3.7, 3.56, 15.52], [-0.0, 2.85, 17.52], [2.47, 5.7, 7.51], [3.7, 4.98, 9.51], [2.47, 5.7, 11.51], [3.7, 4.98, 13.52], [2.47, 5.7, 15.52], [3.7, 4.98, 17.52], [1.23, 7.83, 7.51], [2.47, 7.12, 9.51], [1.23, 7.83, 11.51], [2.47, 7.12, 13.52], [1.23, 7.83, 15.52], [2.47, 7.12, 17.52], [3.7, 7.83, 7.51], [-0.0, 7.12, 9.51], [3.7, 7.83, 11.51], [-0.0, 7.12, 13.52], [3.7, 7.83, 15.52], [-0.0, 7.12, 17.52], [1.67, 6.42, 30.89], [1.25, 5.0, 29.64], [4.91, 6.42, 28.93], [2.58, 4.99, 28.28], [3.75, 6.41, 27.25], [4.91, 4.99, 26.27], [2.4, 6.42, 25.82], [1.31, 4.99, 24.77], [0.15, 6.42, 23.84], [2.62, 5.0, 23.33], [3.78, 6.32, 22.3], [0.08, 4.99, 21.42], [2.45, 6.42, 20.78], [1.34, 4.99, 19.8], [0.05, 6.52, 19.39], [1.67, 0.72, 30.89], [1.25, 7.84, 29.64], [4.91, 0.72, 28.93], [2.58, 7.84, 28.28], [3.75, 0.72, 27.25], [4.91, 7.83, 26.27], [2.4, 0.72, 25.82], [1.31, 7.84, 24.77], [0.14, 0.72, 23.87], [2.69, 7.85, 23.29], [3.83, 0.71, 22.26], [4.91, 7.87, 21.54], [2.46, 0.71, 20.75], [1.46, 7.82, 19.64], [0.17, 0.73, 19.26], [1.67, 3.57, 30.89], [1.25, 2.15, 29.64], [4.91, 3.57, 28.93], [2.58, 2.14, 28.28], [3.75, 3.56, 27.25], [4.91, 2.14, 26.27], [2.4, 3.57, 25.82], [1.31, 2.15, 24.77], [0.15, 3.57, 23.84], [2.7, 2.14, 23.28], [3.78, 3.68, 22.31], [4.88, 2.12, 21.56], [2.46, 3.56, 20.78], [1.5, 2.16, 19.63], [0.07, 3.45, 19.39]], "relaxed_positions_A": [[0.0, 1.42, 7.51], [1.23, 0.71, 9.51], [0.0, 1.42, 11.51], [1.23, 0.72, 13.52], [-0.04, 1.42, 15.65], [1.23, 0.69, 17.6], [2.47, 1.42, 7.51], [3.7, 0.71, 9.51], [2.47, 1.42, 11.51], [3.7, 0.71, 13.5], [2.46, 1.39, 15.61], [3.65, 0.66, 17.74], [1.23, 3.56, 7.51], [2.47, 2.85, 9.51], [1.23, 3.56, 11.51], [2.47, 2.84, 13.48], [1.22, 3.49, 15.49], [2.47, 2.86, 17.54], [0.0, 5.7, 7.51], [1.23, 4.98, 9.51], [0.0, 5.7, 11.51], [1.23, 4.97, 13.47], [-0.01, 5.71, 15.49], [1.31, 4.97, 17.26], [3.7, 3.56, 7.51], [0.0, 2.85, 9.51], [3.7, 3.56, 11.51], [-0.0, 2.83, 13.48], [3.68, 3.55, 15.53], [-0.01, 2.96, 17.52], [2.47, 5.7, 7.51], [3.7, 4.98, 9.51], [2.47, 5.7, 11.51], [3.7, 4.97, 13.45], [2.5, 5.72, 15.44], [3.69, 4.97, 17.46], [1.23, 7.83, 7.51], [2.47, 7.12, 9.51], [1.23, 7.83, 11.51], [2.46, 7.13, 13.48], [1.23, 7.83, 15.6], [2.46, 7.05, 17.55], [3.7, 7.83, 7.51], [0.0, 7.12, 9.51], [3.7, 7.83, 11.51], [-0.0, 7.12, 13.49], [3.71, 7.85, 15.61], [-0.01, 7.0, 17.53], [1.72, 6.44, 30.93], [1.31, 5.02, 29.68], [4.96, 6.44, 28.98], [2.64, 5.01, 28.33], [3.8, 6.44, 27.29], [4.96, 5.01, 26.32], [2.45, 6.44, 25.87], [1.36, 5.02, 24.82], [0.25, 6.44, 23.87], [2.79, 5.01, 23.35], [3.84, 6.53, 22.31], [-0.04, 5.01, 21.56], [2.47, 6.41, 20.87], [1.46, 5.02, 19.69], [0.1, 6.45, 19.45], [1.72, 0.75, 30.93], [1.31, 7.87, 29.68], [4.96, 0.75, 28.98], [2.64, 7.86, 28.33], [3.8, 0.74, 27.29], [4.96, 7.86, 26.32], [2.45, 0.75, 25.87], [1.36, 7.87, 24.82], [0.24, 0.75, 23.87], [2.74, 7.84, 23.4], [3.82, 0.72, 22.33], [5.05, 7.88, 21.5], [2.48, 0.77, 20.87], [1.45, 7.85, 19.78], [0.11, 0.73, 19.28], [1.72, 3.59, 30.93], [1.31, 2.17, 29.68], [4.96, 3.59, 28.98], [2.64, 2.17, 28.33], [3.8, 3.59, 27.29], [4.96, 2.16, 26.32], [2.45, 3.59, 25.87], [1.36, 2.17, 24.82], [0.24, 3.59, 23.87], [2.75, 2.19, 23.39], [3.84, 3.53, 22.31], [5.0, 2.16, 21.5], [2.45, 3.6, 20.87], [1.41, 2.18, 19.78], [0.08, 3.59, 19.42]], "largest_force_eV_per_A": 0.065}, "run_times": ["structure search with the learned potential PET-MAD and D3 (93 atoms): 167 s on 16 vCPUs (AMD EPYC).", "r²SCAN+rVV10 relaxation of a slab in our DFT code, 4 runs (45 to 93 atoms): 71 to 2,823 s each on 16 vCPUs (AMD EPYC, Intel Xeon).", "r²SCAN+rVV10 single point of a slab in our DFT code (93 atoms): 6,411 s on 16 vCPUs (AMD EPYC).", "r²SCAN+rVV10 single point of a slab in our DFT code, 2 runs (45 to 48 atoms): 55 to 76 s each on 16 vCPUs (AMD EPYC)."]}